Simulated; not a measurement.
{"formula": "Mn2PtAl", "space_group": "I-4m2", "property": "magnetic moments under pressure", "method": {"name": "r²SCAN, from cells of slightly less and more volume with the shape and atoms relaxed, at 0 K", "program": "dft", "known_error": "In our tests of r²SCAN on three strongly magnetic metals, the net moment's fall with pressure was within 12% of the measured one in two of them, but three times too small in YFe₂, and in 29 crystals whose d ln m/d ln V was 1 or more, another meta-GGA found no magnetic order in half, and typically differed by a factor of two in the rest."}, "notes": ["r²SCAN can give V, Cr or Mn moments that are too large, or that the real metal lacks, and may then make it far too soft. In one test, on ten metals in which a third or more of the atoms were of those elements and had at least 1 μB, three bulk moduli were 24 to 43% below the measured ones, and the rest within 18%.", "The values leave out spin–orbit coupling.", "The remaining notes are on the crystal's structure and ground state.", "r²SCAN can give a metal moments that are too large, or that the real one lacks, and can choose the wrong order.", "r²SCAN's large moments on Mn made several metals' volumes over 5% too large in our tests."], "caution": "The crystal's structure or ground state is in some doubt; see the notes after the results.", "values": {"log_moment_slope_with_log_volume": 0.71, "hydrostatic_bulk_modulus_GPa": 134}, "structure": {"cell": {"a": 3.959, "c": 7.319}, "sites": [["Mn", "2a", 0, 0, 0], ["Mn", "2c", 0, 0.5, 0.25], ["Pt", "2b", 0, 0, 0.5], ["Al", "2d", 0, 0.5, 0.75]], "relaxed_in": "r²SCAN", "starting_structure": "a calculated one from the Alexandria database"}, "ground_state": {"method": "r²SCAN", "program": "dft", "energy_above_hull_meV_per_atom": 4, "magnetic_order": "antiferromagnetic"}, "notes_on_the_results": {"notes": ["With 2% less and more volume (steps of 0.02 in ln V), and the shape and atoms relaxed, in the same magnetic order, the pressure changes by +2.79 and −2.57 GPa, which is a bulk modulus of 134 GPa. Each 1% of volume changes a by 0.32% and c by 0.35%.", "The integral of the spin density's size, which is 2.02 μB per atom, changes by −1.47% when squeezed and by +1.39% when stretched, so d ln m/d ln V is 0.71.", "The remaining notes are on the crystal's structure and ground state.", "In its magnetic order, a distortion strains the crystal by up to 1.2% and shifts atoms by up to 0.04 Å, which is averaged out in the structure that is given."]}, "run_times": {"this_property": ["r²SCAN relaxation in a fixed cell, 7 runs (8 atoms, 800 k-points, spin-polarised): from 13 s (1 step) to 49 s (4 steps) on 16 vCPUs, summing to 3.1 min."]}}